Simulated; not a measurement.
{"formula": "NiHfCl6", "space_group": "P-31c", "property": "refractive index and optical absorption", "method": {"name": "r²SCAN+U+rVV10 by independent particles, moved to HSE06's gap, without excitons, local fields, phonons or spin–orbit coupling", "program": "dft", "known_error": "We have no test on magnets, and in our tests on 54 other crystals with direct gaps over 1.2 eV, it missed the refractive index measured below the gap by 3% on average."}, "notes": ["In a magnet one shift for all transitions is crude, and those within an ion's own shell, which colour many such crystals, are missing. Local fields would lower the index and the absorption most for light polarised perpendicular to its layers. In our tests on four layered semiconductors, that index less the one within the layers was 0.2 to 0.6 too high, so a large birefringence may be half the real one, and a small one many times too small or of the wrong sign.", "The onsets share the error of HSE06's gap. In our tests on 44 magnetic insulators of 3d metals, HSE06 missed the measured gap, mostly an edge of absorption, by 0.7 eV on average, and was usually too wide.", "Coordinates of k are in the reciprocal axes of the conventional cell.", "The remaining notes are on the crystal's structure and ground state.", "In our tests on five chlorides and bromides, the gap in r²SCAN with a U was up to 1.5 eV too narrow.", "r²SCAN+U+rVV10 can choose the wrong magnetic order, or give one to a crystal that really has none."], "structure": {"cell": {"a": 6.155, "c": 11.708}, "sites": [["Ni", "2a", 0, 0, 0.25], ["Hf", "2c", "1/3", "2/3", 0.25], ["Cl", "12i", 0.0165, 0.3287, 0.131]], "relaxed_in": "r²SCAN+U+rVV10 (U = 2.4 eV on Ni)", "starting_structure": "a calculated one, made by putting other elements into a structure from the Materials Project or the Crystallography Open Database and relaxing it with the learned potential PET-OMat"}, "values": {"refractive_index_at_long_wavelengths": 1.89, "electronic_permittivity": 3.59, "refractive_index_at_589_nm": 1.94, "refractive_index_at_589_nm_by_polarisation": {"across c": 1.95, "along c": 1.9}, "birefringence_at_long_wavelengths": 0.044, "birefringence_at_589_nm": 0.05, "abbe_number": 30, "onset_of_direct_absorption_at_1_per_μm_eV": 4.6, "onset_above_band_gap_eV": 0.04, "onset_of_direct_absorption_at_10_per_μm_eV": 4.85, "direct_absorption_at_589_nm_per_μm": 0, "efficiency_of_an_ideal_solar_cell_0.5_μm_thick_by_direct_absorption_percent": 0.0}, "ground_state": {"method": "r²SCAN+U+rVV10", "program": "dft", "energy_above_hull_meV_per_atom": 0, "magnetic_order": "antiferromagnetic"}, "notes_on_the_results": {"notes": ["Every transition is moved up by 1.06 eV, which makes the least direct gap 4.57 eV, as in HSE06. That is also its band gap, to within 0.02 eV.", "The transition across r²SCAN+U+rVV10's least direct gap, at a point near k = (0.33, 0.33, 0.08), is forbidden or nearly so: its Kane energy 2|p|²/m is under 0.01 eV. The first transition at that point whose mean Kane energy is 1 eV or more lies 1.49 eV higher.", "The polarisations' onsets lie close together: their spread, from where one reaches 1 per μm to where all do, is 0.02 eV.", "Up to 12 eV, the mean ε₂, smoothed by 0.1 eV, has peaks of 5.2 at 6.1 eV, 4.3 at 8.8 eV, 4.1 at 9.5 eV and 4.5 at 11.2 eV."]}, "run_times": {"this_property": ["HSE06 single point with band energies (16 atoms, 18 k-points, bands at 6 k-points, spin-polarised): 2.1 min on 16 vCPUs (Intel Xeon).", "r²SCAN+U+rVV10 single point with independent-particle optics (16 atoms, 144 k-points, 177 bands, k·p interpolation between the k-points, spin-polarised): 2.2 min on 16 vCPUs (Intel Xeon).", "r²SCAN+U+rVV10 single point with independent-particle optics (16 atoms, 144 k-points, 1 k-point for the optics, 56 empty bands, spin-polarised): 63 s on 16 vCPUs (AMD EPYC).", "Together these used 87 vCPU-minutes."]}}